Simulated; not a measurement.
{"formula": "LiICl4", "space_group": "P2_1/c", "property": "one free layer's structure and bands, and the energy to peel it off the crystal", "method": {"name": "r²SCAN+rVV10, with HSE06 for the gap that is marked so", "program": "dft", "known_error": "In our tests its exfoliation energies lay within the wide scatter of measurements for three crystals and 35% under the one measurement for a fourth, the gaps of 11 monolayers were on average a fifth narrower than tunnelling spectra give on a substrate (which itself narrows them), and the ionisation energies of three dichalcogenides were within 0.15 eV of the usual values on a substrate, so that with the narrow gaps their affinities came out 0.4 to 0.6 eV too large, while wide-gap BN's ionisation energy was 1.5 eV too small. Those tests were all without HSE06."}, "notes": ["Energies are for each Å² that the layer has in the crystal.", "Here k is in the reciprocal vectors of the layer's cell.", "The layer's other figures leave out spin–orbit coupling.", "The shortest contact between the crystal's layers is Cl–Cl.", "The layer was relaxed with about 14 Å of vacuum between its images, keeping its symmetry, and wasn't tested for distortions or unstable vibrations.", "The space group and the ground state are the bulk crystal's, as are the sizes of the errors in the later notes, though their warnings about the method hold for the layer too.", "The remaining notes are on the crystal's structure and ground state.", "The gap of a halide in r²SCAN+rVV10 is typically 25 to 35% too narrow, by our tests."], "caution": "Some of these results are doubtful; see the notes after them.", "structure": {"free_layer": {"layer_group_in_its_standard_setting": "p-1", "cell": {"a": 3.887, "b": 6.846, "gamma": 76.45}, "columns": ["element", "x", "y", "height_Å"], "atoms": [["Li", 0.0, 0.5, 0.0], ["I", 0.5, 0.0, 0.0], ["Cl", 0.1555, 0.2357, -1.716], ["Cl", 0.437, 0.6917, -1.283], ["Cl", 0.563, 0.3083, 1.283], ["Cl", 0.8445, 0.7642, 1.716]], "relaxed_in": "r²SCAN+rVV10"}, "bulk_crystal": {"cell": {"a": 6.989, "b": 4.024, "c": 11.311, "beta": 107.21}, "sites": [["Li", "2a", 0, 0, 0], ["I", "2d", 0.5, 0, 0.5], ["Cl", "4e", 0.1708, 0.2779, 0.8637], ["Cl", "4e", 0.3108, 0.7522, 0.1364]], "relaxed_in": "r²SCAN+rVV10", "starting_structure": "a calculated one from the Alexandria database"}}, "values": {"exfoliation_energy_meV_per_Å2": null, "exfoliation_energy_without_relaxing_the_layer_meV_per_Å2": 13.6, "layer_band_gap_eV": null, "layer_spacing_in_the_crystal_Å": 5.4, "shortest_contact_between_layers_Å": 3.55}, "ground_state": {"method": "r²SCAN+rVV10", "program": "dft", "energy_above_hull_meV_per_atom": 34, "magnetic_order": "none"}, "notes_on_the_results": {"notes": ["As the free layer relaxes it breaks or forms bonds (Cl–Li goes from 3.65 to 2.61 Å), so it's no longer the crystal's layer. The state of the free layer is in doubt, since its cell was still changing at our limit on its steps. So the relaxed layer's figures are unreliable, and none is given as a value. Its structure is given as its runs left it.", "The layer changes its shape when it's freed, with atoms moving by up to 0.7 Å.", "The layer's gap comes out indirect, with its valence top at a point near k = (0.17, 0.16) and its conduction bottom at a point near k = (0.14, 0.06), but by under 0.1 eV, too little for the method to settle.", "In HSE06, by the DFT code, at the same positions and without spin–orbit coupling, the layer's gap is 3.35 eV, direct or nearly so. The crystal's gap in HSE06 is 3.16 eV.", "In the DFT code's r²SCAN+rVV10, the layer's gap is 2.50 eV with spin–orbit coupling and 2.52 eV without.", "The remaining notes are on the crystal's structure and ground state.", "The crystal's relaxation moved far from the starting structure.", "Another structure of this formula, one built by analogy with a form of KICl₄, in space group P2_1/c too but with its atoms arranged differently, lies 17 meV per atom below the crystal."]}, "run_times": {"this_property": ["r²SCAN+rVV10 single point, 7 runs: from 7 s (6 atoms, 18 k-points) to 27 s (12 atoms, 72 k-points) on 4 vCPUs (Intel Xeon), summing to 2.1 min.", "r²SCAN+rVV10 single point (12 atoms, 72 k-points): 16 s on 16 vCPUs (Intel Xeon).", "r²SCAN+rVV10 relaxation in a fixed cell, 12 runs (6 atoms, 24 k-points, cell with vacuum): from 6 s (4 steps) to 15 s (7 steps) on 16 vCPUs, summing to 1.9 min.", "r²SCAN+rVV10 single point with band energies, 4 runs (6 atoms, 24 k-points, cell with vacuum): from 8 s (bands at 95 k-points) to 28 s (bands at 48 k-points) on 16 vCPUs, summing to 54 s.", "HSE06 single point with band energies (6 atoms, 24 k-points, bands at 5 k-points): 29 s on 32 vCPUs (Intel Xeon).", "HSE06 single point with band energies (12 atoms, 32 k-points, bands at 5 k-points): 34 s on 16 vCPUs (Intel Xeon).", "r²SCAN+rVV10+SOC single point with band energies (6 atoms, 18 k-points, bands at 16 k-points): 15 s on 16 vCPUs (AMD EPYC).", "Together these used 85 vCPU-minutes."]}}